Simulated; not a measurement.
{"formula": "NaBN2H6", "space_group": "P2_1/c", "property": "relaxed structure and formation energy", "method": {"name": "r²SCAN", "program": "dft", "known_error": "On compounds other than oxides and halides in our tests, it missed measured formation enthalpies by 0.06 eV per atom and volumes by 1.6% on average. Its competing phases and elements may have used one too. Put on one zero, their energies agreed within 0.13 meV per atom in nine of ten, but about one magnetic run in fifty ended in another state."}, "notes": ["A learned potential took the relaxation's first steps, and DFT finished it. No distortion of lower symmetry was looked for, except any that an order of spins or orbitals brings, so the crystal may be unstable against one.", "The hull is built from a list of measured and predicted phases of these elements, in the same method. Most of those were relaxed by a learned potential and then loosely by DFT, which in a few left the potential's cell as it was.", "The formation energy leaves out zero-point energy, which matters with so much hydrogen, and in our tests those of compounds rich in N–H bonds lay 0.06 to 0.19 eV per atom below their measured enthalpies.", "A label such as N1 counts that element's sites, in the structure's order.", "The formation energy is relative to bcc Na, α-rhombohedral B, N₂ molecules and H₂ molecules.", "Our list of phases has no other structure of this formula, so none was compared.", "The gap in r²SCAN is typically 20 to 30% too narrow, by our tests."], "values": {"formation_energy_eV_per_atom": -0.262, "energy_above_hull_meV_per_atom": 218, "cohesive_energy_eV_per_atom": 3.35, "band_gap_eV": 4.88, "gap_is_direct": false, "least_direct_gap_eV": 4.9, "density_g_per_cm3": 1.26, "volume_Å3_per_atom": 8.91, "magnetic_order": "none", "dimensions_of_bonding": 3, "is_polar": false, "nearest_neighbours_Å": {"N–H": 1.02, "B–H": 1.23, "Na–H": 2.37}, "neighbours": {"Na": "5 H at 2.37 to 2.48 Å and 2 N at 2.41 and 2.43 Å (N–Na–N 171°) [2 more N at 3.25 to 3.29 Å]", "B": "3 H (2 at 1.23 and 1 at 1.25 Å) and 1 N at 1.53 Å", "N1": "1 H at 1.02 Å, 1 N at 1.45 Å, 1 B at 1.53 Å (N–N–B 113°) and 1 Na at 2.41 Å", "N2": "2 H at 1.02 Å (105° apart), 1 N at 1.45 Å and 1 Na at 2.43 Å", "H1 and H4": "1 B at 1.23 Å and 2 Na at 2.37 to 2.48 Å", "H2": "1 N at 1.02 Å, facing 1 N at 2.60 Å (N–H···N 137°)", "H3": "1 B at 1.25 Å and 1 Na at 2.42 Å", "H5 and H6": "1 N at 1.02 Å"}, "shortest_distances_of_other_pairs_Å": {"Na–Na": 4.0}, "lowest_mixture_of_other_formulas": [{"formula": "NH3", "space_group": "P2_13", "share_of_atoms": 0.533, "formation_energy_eV_per_atom": -0.34, "structure_is_from": "the Materials Project"}, {"formula": "NaBH4", "space_group": "P4_2/nmc", "share_of_atoms": 0.2, "formation_energy_eV_per_atom": -0.383, "structure_is_from": "the Materials Project"}, {"formula": "BN", "space_group": "P6_3/mmc", "share_of_atoms": 0.133, "formation_energy_eV_per_atom": -1.379, "structure_is_from": "the Materials Project"}, {"formula": "NaH", "space_group": "Fm-3m", "share_of_atoms": 0.133, "formation_energy_eV_per_atom": -0.288, "structure_is_from": "the Materials Project"}], "energy_above_that_mixture_meV_per_atom": 218}, "measured": ["Measured at 298 K: a = 4.975 Å, b = 7.961 Å, c = 10.246 Å and β = 115.17° (Chua et al., The Journal of Physical Chemistry C, 2014; COD 1516120). The relaxed volume is 2.9% smaller. In the measured cell, the relaxed fractional coordinates put every atom but H within 0.08 Å of its measured place, and every H within 0.15 Å. A measured place of H is often rough, above all where it was found with X-rays, which hardly see H and put it too near the atom that it is bonded to.", "Measured: volume 9.18 Å³/atom (298 K, diffraction)."], "structure": {"cell": {"a": 5.032, "b": 7.804, "c": 10.152, "beta": 116.59}, "sites": [["Na", "4e", 0.1423, 0.0921, 0.3278], ["B", "4e", 0.1556, 0.737, 0.9589], ["N", "4e", 0.0693, 0.6936, 0.5756], ["N", "4e", 0.3103, 0.6005, 0.692], ["H", "4e", 0.0652, 0.1775, 0.6453], ["H", "4e", 0.0989, 0.1074, 0.9686], ["H", "4e", 0.2671, 0.6498, 0.4117], ["H", "4e", 0.3427, 0.6228, 0.0126], ["H", "4e", 0.4298, 0.6872, 0.7713], ["H", "4e", 0.452, 0.5575, 0.652]], "relaxed_in": "r²SCAN", "before_relaxation": {"source": "a measured one from the Crystallography Open Database", "space_group": "P2_1/c", "cell": {"a": 4.975, "b": 7.961, "c": 10.246, "beta": 115.17}, "sites": [["Na", "4e", 0.1343, 0.0907, 0.3261], ["B", "4e", 0.1705, 0.7408, 0.963], ["N", "4e", 0.0728, 0.6946, 0.5779], ["N", "4e", 0.2996, 0.5934, 0.6896], ["H", "4e", 0.0446, 0.1762, 0.6372], ["H", "4e", 0.1073, 0.1165, 0.9673], ["H", "4e", 0.273, 0.6442, 0.4134], ["H", "4e", 0.3686, 0.6342, 0.0164], ["H", "4e", 0.4301, 0.674, 0.7699], ["H", "4e", 0.4386, 0.5436, 0.6479]]}}, "notes_on_the_results": {"notes": ["The relaxed crystal is itself among the listed phases, and the Materials Project or the COD lists a sample in its space group.", "No moments survive from a start with parallel spins.", "The band gap is indirect, from Γ to a point near k = (0.24, 0, −0.4). The least direct gap lies at a point near k = (0.25, 0, −0.36). Here k is in the reciprocal axes of the conventional cell."]}, "run_times": {"relaxation_and_ground_state": ["The learned potential PET-MAD, first guess at the structure, which DFT may not use (40 atoms): 17 s on 4 vCPUs (AMD EPYC).", "r²SCAN single point, 2 runs (40 atoms): 9 s (36 k-points, spin-polarised) and 9 s (112 k-points) on 16 vCPUs (AMD EPYC).", "r²SCAN relaxation (40 atoms, 36 k-points, 9 steps): 13 s on 16 vCPUs (AMD EPYC).", "r²SCAN single point with band energies, 3 runs (40 atoms, 36 k-points): from 7 s (bands at 11 k-points) to 18 s (bands at 77 k-points) on 16 vCPUs (AMD EPYC), summing to 33 s.", "Together these used 18 vCPU-minutes."]}}